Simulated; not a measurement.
{"material": "amorphous SiO₂/largely crystalline HfO₂ with an oxide layer of 50% In and 50% Nd", "family": "dipole layers between amorphous silica and largely crystalline hafnia", "design": {"dopant": "Nd", "codopant": "In", "share": 50}, "added_cations_1e14_per_cm2": {"In": 3.63, "Nd": 3.63}, "method": "Learned potentials made this structure. NEP89 quenched the two films, and PET-MAD relaxed them, and then, with every mass set to 25 u, melted the middle of the stack at 5000 K, held it at 3200 K for 4.5 ps, cooled it to 1400 K in 9 ps and then to 100 K, and relaxed it. r²SCAN in our DFT code at 500 eV (PAW, Γ point, dipole correction) then relaxed it for up to 12 steps, towards 0.12 eV/Å. Atoms tagged 0 stayed where the potentials put them, and those tagged 2 moved as one body. The undoped stacks' and crystalline oxides' values were calculated beforehand in our DFT code, with the same PAW files. A threshold shift is the vacuum step of a blank, which is the same stack with a layer of HfO₂, less this stack's. The learned potential is poor for open 4f shells, so it melted La in place of Nd, and only the DFT relaxation tells the two apart. There Nd is trivalent, with its 4f electrons held in the core, so their levels are left out of the gap.", "check_against_measurements": "This method missed its check: for six elements, differences between mean shifts were 0.32 V off, where 0.25 was allowed and predicting no change gives 0.44. That supports a large change's direction, and not its size. The other quantities are unchecked. No measured shift was compared for In. No measured shift was compared for Nd.", "limits": "There is no silicon channel, gate metal or fixed charge, and the layer was put at the interface by hand. The potentials have no explicit long-range electrostatics. PET-MAD's energies favour large dipoles more than r²SCAN's do, so it probably exaggerates differences between layers. The slab's free faces can set its gap. The melt's height is fixed by an assumed volume for each oxide, which the added thickness mostly repeats.", "note": "This is one small glass. Its step scatters from glass to glass by 0.6 to 1.2 V, depending on the layer, so only the mean of many is a prediction. A state's shares are as our DFT code divides it among the atoms, and another division would give other shares.", "caution": "Some of these results are doubtful; see the notes after them.", "zero_of_the_shifts": "The blank only adds HfO₂ to HfO₂, which should shift nothing, yet its vacuum step lies 0.26 ± 0.05 V from that of the stack with no layer, for an unknown cause. So the zero of these shifts is unsure by about that much, and those from the blank were mostly more negative than the measured ones.", "threshold_shift_of_all_cells_V": {"mean": -0.443, "standard_error": 0.072, "cells": 127, "mean_from_the_stack_with_no_layer": -0.181}, "r2SCAN": {"vacuum_step_hafnia_less_silica_eV": 0.135, "slab_gap_eV": 2.464, "highest_filled_state_shares": {"Si": 0.0, "O": 0.96, "Hf": 0.04, "In": 0.0, "Nd": 0.0}, "lowest_empty_state_shares": {"Si": 0.06, "O": 0.54, "Hf": 0.01, "In": 0.38, "Nd": 0.01}, "threshold_shift_V": -0.986, "largest_force_left_eV_per_angstrom": 0.099, "dopants": {"In": {"effective_coordination_number": 4.35, "oxygen_bond_angstrom": 2.092, "share_of_its_oxygens_on_Si": 0.53, "share_of_its_oxygens_on_Hf": 0.35}, "Nd": {"effective_coordination_number": 5.55, "oxygen_bond_angstrom": 2.376, "share_of_its_oxygens_on_Si": 0.42, "share_of_its_oxygens_on_Hf": 0.47}}, "Si_O_Si_bridges": 43, "oxygens_on_one_Si": 10, "O_O_bonds": 0}, "structure_from_the_learned_potentials": {"cell_angstrom": [10.5, 10.5, 29.0], "elements": "Si O Si O O O O O O Si O O O O Si Si O Si O Si O O O O Si O Si Si O O Si O O Si Si Si O O O Si O Si O O O Si Si Si Si O O O O O O O O O O O Si Si O O Si O O Si O O O O O O O Hf Hf O O Hf O O O Hf O O Hf O Hf O O Hf O Hf O O Hf Hf O O Hf O O Hf O O O O Hf Hf Hf O O O O O Hf O Hf O O O O O O O O Hf Hf O O O Hf Hf Hf O O O O O O Hf Hf O O O O O O O In O In O In Nd O Nd O Nd O O In Nd", "tags": "00010100001101010001111001111001111101100101001000011001000111011110001111212111112121212121211111221211212122221112212222211211122122121222122211111111111111111111", "positions_angstrom": [[9.522, 5.212, 6.353], [1.116, 10.161, 7.564], [8.882, 2.516, 6.346], [2.528, 9.587, 11.676], [2.77, 6.05, 5.521], [8.522, 3.006, 12.422], [8.828, 3.955, 5.569], [6.67, 3.954, 8.919], [2.35, 8.626, 5.639], [1.227, 9.735, 5.974], [8.526, 7.929, 12.371], [9.546, 5.47, 12.407], [7.623, 1.512, 6.079], [3.083, 6.448, 12.932], [9.323, 7.994, 6.293], [3.365, 4.453, 9.047], [2.025, 3.406, 5.258], [4.542, 7.228, 8.804], [2.175, 1.933, 7.309], [2.768, 9.229, 10.15], [8.322, 0.887, 10.859], [0.942, 1.851, 9.583], [4.387, 1.385, 13.168], [5.944, 7.46, 7.985], [6.15, 8.318, 6.605], [4.163, 8.284, 9.994], [9.829, 7.024, 12.029], [10.494, 8.172, 9.296], [2.86, 0.117, 9.272], [8.635, 5.38, 7.721], [1.447, 2.0, 5.852], [7.29, 9.067, 10.323], [5.634, 2.183, 10.902], [7.049, 8.162, 11.683], [9.46, 4.052, 11.647], [1.564, 2.921, 10.65], [1.71, 0.561, 5.131], [4.211, 3.13, 9.185], [8.552, 3.973, 16.387], [3.375, 7.465, 6.089], [9.518, 6.581, 5.511], [8.59, 1.344, 12.461], [7.717, 8.217, 6.185], [4.282, 5.753, 9.534], [3.365, 7.484, 7.714], [2.111, 4.739, 6.234], [1.974, 7.308, 13.792], [8.258, 4.146, 8.696], [6.875, 0.624, 7.246], [3.033, 4.495, 7.53], [9.944, 7.774, 7.799], [6.003, 8.776, 12.741], [0.445, 3.375, 11.688], [5.924, 9.937, 6.698], [8.842, 2.826, 7.944], [9.848, 9.591, 9.748], [4.935, 7.755, 5.634], [0.576, 4.932, 6.733], [10.242, 9.147, 5.605], [1.59, 8.292, 9.506], [8.342, 10.178, 9.753], [5.732, 2.664, 9.337], [5.98, 1.523, 8.238], [10.055, 7.068, 10.415], [4.395, 2.472, 11.974], [8.982, 4.276, 10.122], [6.447, 6.714, 11.215], [1.67, 0.915, 8.461], [10.326, 1.927, 5.974], [8.086, 10.448, 8.091], [2.077, 4.325, 9.985], [0.608, 7.545, 12.915], [6.56, 1.26, 18.209], [8.53, 0.817, 16.49], [1.451, 4.68, 23.864], [1.408, 10.37, 18.379], [8.457, 6.125, 22.334], [1.471, 3.687, 20.148], [8.453, 8.91, 19.913], [10.129, 7.764, 19.685], [4.921, 3.683, 19.931], [1.512, 1.125, 20.135], [6.7, 2.29, 21.858], [10.242, 2.545, 19.771], [1.445, 2.237, 23.802], [1.966, 2.522, 14.786], [3.2, 3.533, 23.441], [1.43, 6.398, 20.266], [6.701, 3.54, 23.445], [3.101, 4.023, 18.158], [4.954, 9.931, 23.861], [3.226, 2.578, 19.744], [10.198, 7.532, 21.843], [3.195, 7.808, 19.751], [5.033, 0.153, 15.825], [1.496, 8.892, 19.838], [8.466, 10.427, 18.361], [5.037, 10.328, 18.509], [6.704, 10.26, 22.048], [8.457, 9.937, 23.859], [6.641, 2.587, 19.73], [3.204, 5.004, 22.049], [2.829, 6.58, 18.173], [6.792, 7.721, 19.664], [10.201, 10.259, 22.037], [6.498, 3.875, 18.023], [3.199, 2.282, 21.853], [8.448, 6.404, 20.199], [4.955, 0.874, 22.339], [10.204, 8.786, 23.427], [1.452, 0.871, 22.326], [10.193, 2.286, 21.847], [4.511, 5.962, 16.31], [0.039, 3.755, 18.049], [6.83, 6.351, 18.154], [8.453, 2.244, 23.81], [4.955, 6.122, 22.338], [2.807, 2.246, 11.456], [3.206, 8.785, 23.431], [6.715, 7.538, 21.852], [3.208, 7.531, 21.848], [3.206, 10.256, 22.04], [4.948, 4.683, 23.869], [3.338, 1.192, 18.207], [3.323, 9.113, 17.884], [1.454, 7.489, 23.797], [4.962, 1.11, 20.196], [1.412, 5.122, 18.697], [8.45, 5.001, 18.124], [8.464, 7.494, 23.809], [6.704, 5.01, 22.055], [2.584, 8.681, 14.459], [8.452, 0.878, 22.332], [1.454, 6.117, 22.33], [4.936, 5.18, 18.251], [4.947, 2.24, 23.815], [8.438, 1.152, 20.114], [4.96, 7.49, 23.807], [8.454, 4.688, 23.866], [10.203, 5.004, 22.045], [4.887, 6.367, 19.99], [6.71, 8.787, 23.437], [10.2, 3.534, 23.437], [1.455, 9.931, 23.852], [10.307, 1.212, 18.291], [1.807, 6.37, 15.132], [10.185, 9.212, 18.126], [8.468, 3.665, 19.665], [7.422, 1.015, 13.537], [4.656, 3.058, 15.868], [4.66, 6.078, 11.77], [4.488, 4.051, 12.434], [3.35, 1.441, 16.073], [4.943, 8.905, 19.934], [5.724, 10.411, 13.882], [10.335, 2.247, 16.135], [1.525, 0.375, 16.351], [3.343, 4.481, 14.753], [6.729, 9.219, 18.132], [1.748, 0.377, 13.368], [10.04, 0.861, 13.004], [10.169, 6.292, 18.24], [3.194, 7.628, 16.343], [6.837, 2.393, 16.051]]}, "structure_after_r2SCAN": {"cell_angstrom": [10.5, 10.5, 29.0], "elements": "Si O Si O O O O O O Si O O O O Si Si O Si O Si O O O O Si O Si Si O O Si O O Si Si Si O O O Si O Si O O O Si Si Si Si O O O O O O O O O O O Si Si O O Si O O Si O O O O O O O Hf Hf O O Hf O O O Hf O O Hf O Hf O O Hf O Hf O O Hf Hf O O Hf O O Hf O O O O Hf Hf Hf O O O O O Hf O Hf O O O O O O O O Hf Hf O O O Hf Hf Hf O O O O O O Hf Hf O O O O O O O In O In O In Nd O Nd O Nd O O In Nd", "tags": "00010100001101010001111001111001111101100101001000011001000111011110001111212111112121212121211111221211212122221112212222211211122122121222122211111111111111111111", "positions_angstrom": [[9.522, 5.212, 6.353], [1.116, 10.161, 7.564], [8.882, 2.516, 6.346], [2.47, 9.534, 11.569], [2.77, 6.05, 5.521], [8.483, 3.005, 12.397], [8.828, 3.955, 5.569], [6.67, 3.954, 8.919], [2.35, 8.626, 5.639], [1.227, 9.735, 5.974], [8.524, 7.902, 12.287], [9.524, 5.46, 12.396], [7.623, 1.512, 6.079], [3.029, 6.304, 12.622], [9.323, 7.994, 6.293], [3.353, 4.459, 9.052], [2.025, 3.406, 5.258], [4.542, 7.228, 8.804], [2.175, 1.933, 7.309], [2.774, 9.212, 10.072], [8.366, 0.947, 10.716], [0.907, 1.835, 9.56], [4.316, 1.183, 13.001], [5.944, 7.46, 7.985], [6.15, 8.318, 6.605], [4.191, 8.321, 9.945], [9.826, 6.994, 11.966], [10.513, 8.147, 9.284], [2.884, 0.116, 9.217], [8.635, 5.38, 7.721], [1.447, 2.0, 5.852], [7.299, 9.082, 10.284], [5.621, 2.099, 10.86], [7.074, 8.055, 11.544], [9.444, 4.048, 11.635], [1.536, 2.913, 10.623], [1.71, 0.561, 5.131], [4.219, 3.152, 9.184], [8.791, 4.072, 15.645], [3.375, 7.465, 6.089], [9.518, 6.581, 5.511], [8.589, 1.337, 12.324], [7.717, 8.217, 6.185], [4.262, 5.762, 9.522], [3.365, 7.484, 7.714], [2.111, 4.739, 6.234], [2.034, 7.257, 13.537], [8.258, 4.146, 8.696], [6.875, 0.624, 7.246], [3.033, 4.495, 7.53], [9.944, 7.774, 7.799], [5.931, 8.513, 12.592], [0.42, 3.371, 11.662], [5.924, 9.937, 6.698], [8.842, 2.826, 7.944], [9.869, 9.562, 9.75], [4.935, 7.755, 5.634], [0.576, 4.932, 6.733], [10.242, 9.147, 5.605], [1.608, 8.256, 9.424], [8.372, 10.168, 9.714], [5.731, 2.662, 9.334], [5.98, 1.523, 8.238], [10.056, 7.015, 10.355], [4.36, 2.386, 11.908], [8.986, 4.276, 10.11], [6.53, 6.612, 10.994], [1.67, 0.915, 8.461], [10.326, 1.927, 5.974], [8.086, 10.448, 8.091], [2.038, 4.309, 9.942], [0.612, 7.544, 12.789], [6.803, 1.38, 17.481], [8.762, 0.924, 15.805], [1.696, 4.782, 23.126], [1.641, 10.438, 17.702], [8.702, 6.227, 21.596], [1.732, 3.814, 19.371], [8.709, 9.017, 19.211], [10.371, 7.858, 18.96], [5.126, 3.811, 19.148], [1.737, 1.235, 19.424], [6.944, 2.391, 21.12], [10.488, 2.656, 19.044], [1.69, 2.338, 23.063], [2.065, 2.633, 14.319], [3.445, 3.634, 22.702], [1.664, 6.499, 19.512], [6.946, 3.641, 22.706], [3.307, 4.101, 17.269], [5.199, 10.032, 23.122], [3.448, 2.684, 19.011], [10.443, 7.634, 21.105], [3.452, 7.932, 19.082], [5.137, 0.031, 15.53], [1.717, 8.997, 19.162], [8.716, 10.526, 17.642], [5.293, 10.431, 17.76], [6.949, 10.361, 21.309], [8.702, 10.039, 23.12], [6.883, 2.693, 19.004], [3.449, 5.105, 21.31], [3.242, 6.622, 17.557], [7.046, 7.843, 18.955], [10.446, 10.36, 21.299], [6.773, 3.99, 17.314], [3.444, 2.384, 21.114], [8.698, 6.495, 19.446], [5.2, 0.975, 21.6], [10.449, 8.888, 22.688], [1.697, 0.972, 21.588], [10.438, 2.388, 21.109], [4.847, 6.079, 15.61], [0.256, 3.881, 17.322], [7.06, 6.466, 17.442], [8.698, 2.346, 23.072], [5.2, 6.223, 21.599], [2.786, 2.207, 11.367], [3.451, 8.886, 22.692], [6.96, 7.639, 21.114], [3.453, 7.632, 21.11], [3.451, 10.357, 21.302], [5.193, 4.784, 23.13], [3.51, 1.275, 17.532], [3.503, 9.209, 17.288], [1.699, 7.591, 23.058], [5.207, 1.244, 19.452], [1.664, 5.248, 17.925], [8.701, 5.114, 17.414], [8.709, 7.595, 23.071], [6.948, 5.112, 21.317], [2.778, 8.629, 14.033], [8.697, 0.979, 21.594], [1.698, 6.218, 21.592], [5.223, 5.317, 17.602], [5.192, 2.341, 23.076], [8.686, 1.268, 19.371], [5.204, 7.592, 23.069], [8.698, 4.789, 23.127], [10.448, 5.106, 21.306], [5.183, 6.478, 19.334], [6.954, 8.889, 22.698], [10.445, 3.635, 22.698], [1.7, 10.032, 23.113], [10.579, 1.319, 17.562], [1.925, 6.399, 14.922], [10.423, 9.306, 17.402], [8.718, 3.77, 18.941], [7.338, 0.941, 13.254], [4.931, 3.03, 15.168], [4.794, 6.019, 11.752], [4.509, 3.966, 12.336], [3.572, 1.522, 15.45], [5.208, 9.009, 19.205], [5.736, 10.236, 13.612], [10.506, 2.398, 15.51], [1.766, 0.343, 15.611], [3.403, 4.539, 14.519], [6.998, 9.322, 17.419], [1.71, 0.297, 13.236], [10.03, 0.912, 12.894], [10.417, 6.405, 17.498], [3.591, 7.746, 15.789], [7.103, 2.521, 15.411]]}, "notes_on_the_results": {"known_limit": "Where our DFT code holds a lanthanide's 4f shell in the core, it uses pslibrary's PAW files with an added f projector. That projector was set by agreement with VASP, so a repeat in VASP isn't wholly independent. "}, "run_times": ["melt and quench of 2 cells with the learned potential PET-MAD, 64 runs (164 atoms): 2,757 to 4,960 s each on 4 vCPUs (AMD EPYC, Intel Xeon).", "r²SCAN relaxation in our DFT code, 127 runs (164 atoms): 118 to 1,465 s each on 16 vCPUs (AMD EPYC, Intel Xeon).", "HSE06 single point in our DFT code, 4 runs (164 atoms): 840 to 1,235 s each on 16 vCPUs (Intel Xeon)."]}